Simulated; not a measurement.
{"material": "amorphous SiO₂/largely crystalline HfO₂ with an oxide layer of 75% Ga and 25% Nb", "family": "dipole layers between amorphous silica and largely crystalline hafnia", "design": {"dopant": "Nb", "codopant": "Ga", "share": 75}, "added_cations_1e14_per_cm2": {"Ga": 5.44, "Nb": 1.81}, "method": "Learned potentials made this structure. NEP89 quenched the two films, and PET-MAD relaxed them, and then, with every mass set to 25 u, melted the middle of the stack at 5000 K, held it at 3200 K for 4.5 ps, cooled it to 1400 K in 9 ps and then to 100 K, and relaxed it. r²SCAN at 500 eV (PAW, Γ point, dipole correction) then relaxed it for up to 12 steps, towards 0.12 eV/Å. Atoms tagged 0 stayed where the potentials put them, and those tagged 2 moved as one body. The undoped stacks' and crystalline oxides' values were calculated beforehand in the DFT code, with the same PAW files. A threshold shift is the vacuum step of a blank, which is the same stack with a layer of HfO₂, less this stack's.", "check_against_measurements": "This method missed its check: for six elements, differences between mean shifts were 0.32 V off, where 0.25 was allowed and predicting no change gives 0.44. That supports a large change's direction, and not its size. The other quantities are unchecked. No measured shift was compared for Ga. No measured shift was compared for Nb.", "limits": "There is no silicon channel, gate metal or fixed charge, and the layer was put at the interface by hand. The potentials have no explicit long-range electrostatics. PET-MAD's energies favour large dipoles more than r²SCAN's do, so it probably exaggerates differences between layers. The slab's free faces can set its gap. The melt's height is fixed by an assumed volume for each oxide, which the added thickness mostly repeats.", "note": "This is one small glass. Its step scatters from glass to glass by 0.6 to 1.2 V, depending on the layer, so only the mean of many is a prediction. A state's shares are as the DFT code divides it among the atoms, and another division would give other shares.", "zero_of_the_shifts": "The blank only adds HfO₂ to HfO₂, which should shift nothing, yet its vacuum step lies 0.26 ± 0.05 V from that of the stack with no layer, for an unknown cause. So the zero of these shifts is unsure by about that much, and those from the blank were mostly more negative than the measured ones.", "threshold_shift_of_all_cells_V": {"mean": 0.107, "standard_error": 0.062, "cells": 126, "mean_from_the_stack_with_no_layer": 0.369}, "r2SCAN": {"vacuum_step_hafnia_less_silica_eV": -1.029, "slab_gap_eV": 3.351, "highest_filled_state_shares": {"O": 0.96, "Si": 0.01, "Hf": 0.01, "Ga": 0.0, "Nb": 0.02}, "lowest_empty_state_shares": {"O": 0.34, "Si": 0.01, "Hf": 0.09, "Ga": 0.02, "Nb": 0.55}, "threshold_shift_V": -0.59, "largest_force_left_eV_per_angstrom": 0.079, "dopants": {"Ga": {"effective_coordination_number": 4.22, "oxygen_bond_angstrom": 1.882, "share_of_its_oxygens_on_Si": 0.35, "share_of_its_oxygens_on_Hf": 0.65}, "Nb": {"effective_coordination_number": 3.89, "oxygen_bond_angstrom": 1.893, "share_of_its_oxygens_on_Si": 0.11, "share_of_its_oxygens_on_Hf": 0.67}}, "Si_O_Si_bridges": 43, "oxygens_on_one_Si": 10, "O_O_bonds": 0}, "structure_from_the_learned_potentials": {"cell_angstrom": [10.5, 10.5, 29.0], "elements": "O O O O O O Si Si O Si Si O Si Si O O O Si O O O O O Si O Si O O O O O O Si O O Si Si Si O Si O O O O Si O O O Si O O Si Si Si O Si O O O Si O Si O O O Si O O O Si O O O Hf O Hf O O Hf O O O O O Hf Hf O O O O O O Hf O Hf O O O O Hf O O O O O O Hf Hf Hf Hf O O Hf O O O Hf Hf O O O Hf O O O Hf Hf Hf O Hf O O O Hf Hf O O Hf O O O O O Hf O O Ga Ga O O O O O Ga O Nb Ga O Ga O O Nb O Ga O O", "tags": "0100101101011100000011111000011001011101100101010000111000100011111111112112211222121222121121121111222111121211222221222121222221211211121121111111111111111111111111", "positions_angstrom": [[6.141, 8.973, 7.548], [10.295, 3.552, 12.842], [9.391, 1.949, 9.308], [10.166, 5.298, 6.502], [1.174, 7.748, 10.016], [6.963, 2.756, 8.66], [8.357, 3.188, 9.427], [9.983, 8.105, 13.24], [1.742, 6.793, 5.73], [4.631, 8.955, 10.728], [8.683, 5.002, 7.108], [8.405, 0.15, 11.371], [8.703, 3.866, 12.5], [2.512, 8.634, 13.137], [5.403, 3.307, 6.703], [3.148, 7.397, 7.907], [1.824, 9.548, 8.231], [3.17, 6.574, 6.502], [3.683, 3.306, 8.68], [4.172, 9.455, 9.297], [5.797, 9.967, 11.187], [7.851, 3.274, 13.732], [9.122, 7.802, 11.87], [2.507, 3.664, 9.73], [5.227, 7.501, 10.358], [0.199, 6.823, 6.252], [8.494, 9.266, 6.824], [4.538, 7.1, 5.774], [6.724, 8.22, 5.253], [1.354, 2.628, 10.077], [0.708, 0.959, 12.138], [7.877, 6.436, 6.887], [0.592, 8.653, 8.818], [1.89, 5.138, 9.378], [10.077, 9.801, 9.301], [8.99, 0.384, 9.84], [1.307, 6.216, 10.465], [7.028, 10.237, 12.199], [7.638, 0.006, 9.062], [8.781, 6.345, 11.265], [7.084, 8.864, 16.208], [3.407, 5.007, 6.754], [8.854, 4.558, 8.681], [2.531, 6.154, 11.58], [5.357, 8.448, 6.191], [8.414, 5.44, 12.553], [4.016, 9.436, 6.533], [0.642, 1.003, 17.876], [8.147, 7.855, 6.042], [7.968, 3.675, 6.423], [6.979, 1.038, 6.715], [7.304, 10.127, 7.536], [0.566, 0.243, 13.558], [5.852, 6.063, 10.022], [6.663, 1.092, 13.032], [4.506, 4.257, 7.669], [0.11, 7.644, 7.654], [5.345, 5.358, 8.583], [6.874, 9.02, 13.286], [3.329, 9.028, 7.981], [9.567, 7.525, 5.274], [6.842, 2.643, 7.051], [8.198, 3.385, 11.035], [7.476, 1.497, 15.635], [3.385, 8.95, 11.778], [6.9, 2.1, 14.24], [3.135, 3.698, 11.32], [1.549, 3.578, 18.37], [7.485, 6.252, 10.246], [3.734, 5.112, 11.952], [1.076, 7.838, 12.904], [1.998, 10.015, 13.858], [10.48, 3.594, 23.746], [0.048, 9.466, 18.323], [10.265, 2.718, 19.96], [10.479, 10.284, 22.22], [5.229, 9.166, 21.933], [7.104, 7.742, 19.703], [5.212, 1.473, 19.64], [5.228, 6.444, 21.734], [5.23, 3.914, 21.924], [6.977, 3.594, 23.743], [6.925, 2.612, 19.927], [8.729, 9.169, 21.927], [7.023, 4.086, 18.517], [6.979, 5.032, 22.214], [10.481, 6.4, 23.685], [10.477, 1.15, 23.697], [7.023, 5.287, 20.125], [1.728, 9.164, 21.928], [1.926, 8.736, 18.249], [10.034, 9.806, 16.301], [1.728, 7.692, 23.317], [3.541, 0.112, 20.009], [5.242, 6.693, 19.654], [8.73, 3.919, 21.931], [8.741, 5.226, 18.128], [8.89, 8.064, 17.878], [5.42, 2.856, 17.814], [8.652, 1.433, 19.695], [5.236, 1.193, 21.736], [8.729, 6.446, 21.731], [3.476, 8.84, 23.747], [10.444, 0.097, 20.085], [1.59, 7.112, 15.584], [9.846, 9.691, 13.505], [9.483, 1.36, 16.529], [1.729, 2.445, 23.322], [8.891, 6.684, 19.569], [5.228, 7.693, 23.32], [3.493, 2.558, 19.547], [8.55, 0.164, 18.112], [10.481, 5.03, 22.214], [3.479, 6.397, 23.689], [1.733, 6.441, 21.731], [10.477, 8.841, 23.744], [3.479, 10.278, 22.219], [3.524, 4.169, 18.205], [6.978, 6.4, 23.688], [6.979, 8.842, 23.746], [8.73, 1.199, 21.736], [1.493, 1.801, 19.562], [1.731, 3.912, 21.927], [3.339, 4.467, 16.055], [3.48, 3.591, 23.744], [3.48, 5.03, 22.214], [8.728, 7.696, 23.316], [5.23, 2.446, 23.318], [3.481, 1.149, 23.688], [6.98, 9.223, 18.326], [1.725, 1.192, 21.739], [5.107, 8.354, 18.385], [5.389, 5.316, 18.174], [6.979, 10.284, 22.221], [5.585, 8.644, 14.804], [0.102, 5.376, 19.926], [3.473, 7.744, 20.192], [8.729, 2.446, 23.323], [5.47, 0.304, 17.942], [0.054, 7.872, 19.729], [6.983, 1.152, 23.696], [2.126, 2.948, 13.741], [4.866, 10.387, 15.242], [1.814, 6.77, 19.583], [5.179, 5.18, 11.218], [10.259, 5.764, 10.781], [8.885, 8.413, 15.952], [1.316, 2.62, 11.914], [8.638, 2.706, 18.007], [4.906, 7.197, 16.017], [10.242, 3.337, 16.217], [0.055, 1.321, 14.688], [6.92, 0.012, 20.072], [0.512, 3.15, 14.62], [9.342, 7.388, 14.543], [5.006, 1.377, 16.384], [10.221, 4.006, 18.421], [3.48, 5.231, 20.04], [3.555, 9.14, 18.955], [3.95, 5.074, 13.546], [5.382, 2.656, 14.739], [3.173, 6.449, 15.804], [2.715, 6.136, 17.805], [3.698, 3.526, 14.522], [3.636, 7.912, 14.074], [3.337, 1.866, 16.459]]}, "structure_after_r2SCAN": {"cell_angstrom": [10.5, 10.5, 29.0], "elements": "O O O O O O Si Si O Si Si O Si Si O O O Si O O O O O Si O Si O O O O O O Si O O Si Si Si O Si O O O O Si O O O Si O O Si Si Si O Si O O O Si O Si O O O Si O O O Si O O O Hf O Hf O O Hf O O O O O Hf Hf O O O O O O Hf O Hf O O O O Hf O O O O O O Hf Hf Hf Hf O O Hf O O O Hf Hf O O O Hf O O O Hf Hf Hf O Hf O O O Hf Hf O O Hf O O O O O Hf O O Ga Ga O O O O O Ga O Nb Ga O Ga O O Nb O Ga O O", "tags": "0100101101011100000011111000011001011101100101010000111000100011111111112112211222121222121121121111222111121211222221222121222221211211121121111111111111111111111111", "positions_angstrom": [[6.141, 8.973, 7.548], [10.361, 3.485, 12.777], [9.391, 1.949, 9.308], [10.166, 5.298, 6.502], [1.169, 7.722, 9.998], [6.963, 2.756, 8.66], [8.357, 3.184, 9.422], [10.045, 8.027, 13.165], [1.742, 6.793, 5.73], [4.658, 8.939, 10.712], [8.683, 5.002, 7.108], [8.458, 0.098, 11.348], [8.764, 3.816, 12.481], [2.57, 8.563, 13.118], [5.403, 3.307, 6.703], [3.148, 7.397, 7.907], [1.824, 9.548, 8.231], [3.17, 6.574, 6.502], [3.683, 3.306, 8.68], [4.172, 9.455, 9.297], [5.825, 9.952, 11.15], [7.946, 3.197, 13.715], [9.17, 7.749, 11.797], [2.492, 3.642, 9.708], [5.251, 7.484, 10.337], [0.199, 6.823, 6.252], [8.494, 9.266, 6.824], [4.538, 7.1, 5.774], [6.724, 8.22, 5.253], [1.369, 2.572, 10.028], [0.765, 0.835, 12.05], [7.877, 6.436, 6.887], [0.592, 8.653, 8.818], [1.883, 5.114, 9.35], [10.077, 9.801, 9.301], [9.0, 0.383, 9.828], [1.312, 6.19, 10.444], [7.08, 10.152, 12.148], [7.638, 0.006, 9.062], [8.802, 6.287, 11.245], [7.215, 8.711, 16.099], [3.407, 5.007, 6.754], [8.854, 4.558, 8.681], [2.542, 6.126, 11.55], [5.357, 8.448, 6.191], [8.462, 5.388, 12.546], [4.016, 9.436, 6.533], [0.778, 0.851, 17.745], [8.147, 7.855, 6.042], [7.968, 3.675, 6.423], [6.979, 1.038, 6.715], [7.304, 10.127, 7.536], [0.617, 0.144, 13.485], [5.851, 6.036, 10.034], [6.751, 0.997, 12.995], [4.506, 4.257, 7.669], [0.11, 7.644, 7.654], [5.345, 5.358, 8.583], [6.949, 8.885, 13.168], [3.329, 9.028, 7.981], [9.567, 7.525, 5.274], [6.842, 2.643, 7.051], [8.199, 3.362, 11.029], [7.546, 1.371, 15.579], [3.418, 8.919, 11.756], [6.998, 2.001, 14.194], [3.12, 3.674, 11.292], [1.721, 3.416, 18.262], [7.484, 6.196, 10.256], [3.714, 5.071, 11.953], [1.136, 7.786, 12.838], [2.041, 9.936, 13.845], [10.641, 3.432, 23.606], [0.207, 9.292, 18.205], [10.416, 2.562, 19.82], [10.64, 10.122, 22.081], [5.39, 9.004, 21.793], [7.25, 7.575, 19.57], [5.361, 1.313, 19.518], [5.389, 6.282, 21.594], [5.39, 3.752, 21.784], [7.138, 3.433, 23.603], [7.077, 2.451, 19.801], [8.89, 9.007, 21.788], [7.175, 3.914, 18.391], [7.14, 4.871, 22.074], [10.642, 6.238, 23.546], [10.638, 0.989, 23.558], [7.185, 5.127, 19.984], [1.889, 9.002, 21.789], [2.075, 8.585, 18.103], [10.182, 9.645, 16.183], [1.889, 7.53, 23.178], [3.696, -0.063, 19.868], [5.387, 6.526, 19.51], [8.891, 3.757, 21.792], [8.894, 5.051, 18.003], [9.044, 7.893, 17.762], [5.548, 2.673, 17.705], [8.803, 1.27, 19.573], [5.397, 1.031, 21.597], [8.89, 6.284, 21.591], [3.637, 8.678, 23.608], [10.607, -0.062, 19.95], [1.696, 6.782, 15.393], [9.886, 9.606, 13.447], [9.629, 1.196, 16.452], [1.89, 2.283, 23.182], [9.043, 6.513, 19.43], [5.389, 7.531, 23.18], [3.648, 2.395, 19.444], [8.698, -0.009, 17.995], [10.642, 4.869, 22.074], [3.64, 6.235, 23.55], [1.894, 6.279, 21.592], [10.638, 8.679, 23.605], [3.64, 10.116, 22.08], [3.688, 3.998, 18.094], [7.139, 6.239, 23.549], [7.14, 8.68, 23.606], [8.891, 1.037, 21.597], [1.645, 1.646, 19.443], [1.892, 3.75, 21.788], [3.451, 4.248, 15.982], [3.641, 3.43, 23.605], [3.641, 4.868, 22.075], [8.889, 7.534, 23.176], [5.391, 2.285, 23.179], [3.642, 0.988, 23.549], [7.12, 9.061, 18.216], [1.886, 1.03, 21.6], [5.251, 8.17, 18.217], [5.55, 5.137, 18.049], [7.14, 10.122, 22.082], [5.717, 8.438, 14.714], [0.269, 5.214, 19.774], [3.626, 7.589, 20.055], [8.89, 2.284, 23.183], [5.616, 0.127, 17.836], [0.209, 7.706, 19.607], [7.144, 0.99, 23.557], [2.186, 2.777, 13.667], [4.996, 10.18, 15.171], [1.976, 6.604, 19.446], [5.172, 5.172, 11.245], [10.275, 5.701, 10.753], [9.012, 8.265, 15.862], [1.36, 2.506, 11.859], [8.779, 2.525, 17.89], [5.108, 6.894, 15.798], [10.388, 3.219, 16.176], [0.087, 1.244, 14.58], [7.073, -0.152, 19.943], [0.585, 3.065, 14.549], [9.429, 7.255, 14.439], [5.156, 1.186, 16.274], [10.39, 3.845, 18.259], [3.638, 5.079, 19.907], [3.709, 8.969, 18.805], [3.877, 4.97, 13.56], [5.472, 2.533, 14.643], [3.315, 6.207, 15.63], [2.912, 5.994, 17.661], [3.761, 3.302, 14.462], [3.705, 7.812, 14.011], [3.476, 1.683, 16.297]]}, "run_times": ["melt and quench of 2 cells with the learned potential PET-MAD, 64 runs (166 atoms): 2,062 to 4,913 s each on 4 vCPUs (AMD EPYC, Intel Xeon).", "r²SCAN relaxation, 128 runs (166 atoms): 105 to 1,262 s each on 16 vCPUs (AMD EPYC, Intel Xeon).", "HSE06 single point, 4 runs (166 atoms): 441 to 734 s each on 16 vCPUs (AMD EPYC)."]}